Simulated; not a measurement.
{"material": "amorphous Sc₀.₆Y₀.₄O₁.₅ on monolayer MoS₂", "family": "amorphous insulators on monolayer channels", "design": {"channel": "MoS2", "host": "Sc", "guest": "Y", "share": 0.4, "nitrogen": 0}, "what": "one periodic stack of amorphous Sc₀.₆Y₀.₄O₁.₅ and monolayer MoS₂, with two interfaces", "formula": "Mo12Sc28Y18H8O73S24", "method": "A stack is periodic, with one perfect trigonal prismatic sheet of 12 formula units between the two faces of a film of the insulator. The film was melted and quenched alone by the learned potential PET-MAD, with every mass set to 25 u, and four hydrogens on each face, which extra anions balance (two H₂O in an oxide). Restraints kept it within 21 Å, the anions apart, and each hydrogen on an anion near its face. That potential, with D3's dispersion, laid the sheet on the film and set the stack's height. Then r²SCAN+rVV10 relaxed its atoms for up to about eight steps at Γ, and r²SCAN at one other k-point lined up the sheet and the film's middle by the potentials at their atoms. The insulator's edges are medians over 6 cells of the glass alone, which PET-MAD quenched and r²SCAN relaxed. They are from PBE0 with 1/ε∞ of exact exchange, in one snapshot of PET-MAD's zero-point and 300 K vibrations. The sheet is cut from the 2H crystal, as r²SCAN+rVV10 relaxes that. Its edges are the free sheet's in HSE06, each moved as spin–orbit coupling moves r²SCAN's. The code is our DFT code, but for the crystal, the spin–orbit shifts and the glass's ε∞, which are VASP's.", "check_against_measurements": {"summary": "This method failed its check, against 20 barriers for holes by photoemission on MoS₂ and WS₂ of one or more layers. A change of insulator was 1.31 eV off (root mean square), where 0.5 was allowed and predicting no change gives 1.28. The values were 1.0 eV off, and the worst, one each of TiO₂ and ZnO, 2.5 eV. Three changes of channel on silica were 0.95 eV off, against 0.57. Six conduction edges by internal photoemission were from 0.4 eV too low to 1.4 eV too high. These figures are from before hydrogen was tethered to the anions in the melt. The channel's gap, which the barrier for electrons subtracts, is unchecked, as are the density, the permittivity and the bonds.", "properties": {}}, "caveats": ["The barriers rest on the dipoles of the film's faces, which the potential and the assumed amount of hydrogen set, and the standard errors leave that out. The potential feels no long-range field, and nothing keeps a film unpolarised. So a stack's barriers are for the film's middle, between faces whose own can differ by 2 eV. An insulator that is grown on a sheet may meet it quite differently, and its screening of the sheet's gap isn't included.", "A stack has a gap if r²SCAN gives it over 0.3 eV at its one k-point. The others are averaged in, and the mean is unsound if they are the majority.", "By our own rule, a cell is partly crystallised if its cations' strongest Bragg peak is over half a perfect crystal's. Glassy ones have 0.15 to 0.4 of it, and some lie between.", "The hybrid's gaps of these glasses can miss those of real films by about 2 eV either way. Silica's is 9.9 eV against a measured 8.9 (Afanas'ev and Stesmans, 2000).", "The quick quench leaves defects in some films, such as molecules of water, or silicon with under four anions."], "this_stack": {"electron_barrier_ev": 3.665, "hole_barrier_ev": 0.06, "r2scan_gap_at_one_k_point_ev": 1.064}, "mean_of_all_stacks": {"electron_barrier_ev": 3.191, "hole_barrier_ev": 0.532, "percent_with_a_gap": 100.0}, "partly_crystallised": false, "strongest_bragg_peak_of_the_cations": 0.351, "closest_pair_across_without_hydrogen": {"atoms": "S–O", "angstrom": 2.8}, "hydrogens_on_no_anion": 0, "oxygens_with_two_or_more_hydrogens": 0, "quench_ps": 14.4, "structure_from_learned_potential": {"lattice_angstrom": [[11.0, 0.0, 0.0], [-5.5, 9.526, 0.0], [0.0, 0.0, 23.804]], "sites_fractional": [["Mo", 0.155, 0.6617, 0.0562], ["S", 0.8213, 0.3282, 0.9909], ["S", 0.8213, 0.3291, 0.1208], ["Mo", 0.3215, 0.9949, 0.0567], ["S", 0.9883, 0.6628, 0.9912], ["S", 0.9885, 0.6611, 0.1219], ["Mo", 0.1547, 0.1616, 0.0567], ["S", 0.8233, 0.8323, 0.9937], ["S", 0.8213, 0.8286, 0.1226], ["Mo", 0.3195, 0.4927, 0.0559], ["S", 0.9879, 0.1608, 0.9911], ["S", 0.9895, 0.1633, 0.1224], ["Mo", 0.4875, 0.8295, 0.0565], ["S", 0.1549, 0.4953, 0.9906], ["S", 0.1548, 0.4955, 0.1214], ["Mo", 0.485, 0.3252, 0.0574], ["S", 0.1546, 0.9945, 0.9914], ["S", 0.1555, 0.9956, 0.1223], ["Mo", 0.6551, 0.6605, 0.0569], ["S", 0.3208, 0.3266, 0.991], ["S", 0.3197, 0.328, 0.1222], ["Mo", 0.8222, 0.9975, 0.0577], ["S", 0.4896, 0.6632, 0.9921], ["S", 0.4864, 0.6596, 0.1202], ["Mo", 0.6533, 0.1623, 0.056], ["S", 0.3213, 0.8288, 0.991], ["S", 0.3205, 0.8278, 0.1221], ["Mo", 0.8213, 0.4948, 0.0563], ["S", 0.4863, 0.1609, 0.9911], ["S", 0.4875, 0.1606, 0.1223], ["Mo", 0.9892, 0.8288, 0.0574], ["S", 0.6503, 0.4889, 0.9927], ["S", 0.6544, 0.494, 0.1222], ["Mo", 0.9888, 0.3282, 0.0561], ["S", 0.6556, 0.9955, 0.9912], ["S", 0.6544, 0.9985, 0.1217], ["O", 0.0408, 0.7359, 0.5217], ["Sc", 0.6304, 0.1452, 0.7981], ["Sc", 0.6427, 0.6383, 0.5972], ["O", 0.8658, 0.9391, 0.8594], ["O", 0.7641, 0.6544, 0.8898], ["O", 0.298, 0.6632, 0.7873], ["O", 0.682, 0.0641, 0.656], ["O", 0.5387, 0.2125, 0.6052], ["O", 0.0738, 0.2961, 0.5471], ["O", 0.019, 0.4202, 0.7237], ["Sc", 0.8442, 0.6394, 0.4955], ["O", 0.7998, 0.0994, 0.7688], ["Sc", 0.7009, 0.8179, 0.496], ["O", 0.7451, 0.4416, 0.3336], ["O", 0.0497, 0.8191, 0.2994], ["Sc", 0.3153, 0.171, 0.8031], ["Sc", 0.9996, 0.1172, 0.4974], ["O", 0.2196, 0.7566, 0.3686], ["O", 0.6439, 0.7752, 0.7637], ["Sc", 0.9578, 0.0698, 0.7986], ["Sc", 0.61, 0.8837, 0.7042], ["Sc", 0.1518, 0.9463, 0.7151], ["O", 0.4919, 0.088, 0.2841], ["O", 0.0756, 0.0332, 0.5591], ["Y", 0.9391, 0.8934, 0.3556], ["Y", 0.6263, 0.5238, 0.3841], ["O", 0.4354, 0.0638, 0.3993], ["Sc", 0.5778, 0.2336, 0.3473], ["O", 0.3, 0.1554, 0.7188], ["Y", 0.9687, 0.7902, 0.8414], ["Sc", 0.0751, 0.8073, 0.5993], ["Sc", 0.857, 0.2235, 0.6986], ["O", 0.5089, 0.6586, 0.5468], ["Y", 0.3091, 0.1368, 0.5737], ["O", 0.8425, 0.2249, 0.2455], ["O", 0.8175, 0.7766, 0.5544], ["Y", 0.9726, 0.6124, 0.3387], ["Y", 0.2115, 0.623, 0.6934], ["O", 0.5089, 0.9702, 0.5661], ["Sc", 0.4824, 0.0025, 0.4803], ["O", 0.2504, 0.1516, 0.2734], ["O", 0.9886, 0.428, 0.3722], ["Y", 0.7958, 0.7199, 0.7159], ["Sc", 0.3241, 0.3519, 0.3075], ["O", 0.6012, 0.5173, 0.669], ["Sc", 0.8956, 0.4913, 0.7625], ["O", 0.4736, 0.569, 0.8649], ["Sc", 0.7194, 0.1242, 0.5733], ["Sc", 0.7412, 0.0113, 0.3985], ["O", 0.1919, 0.2468, 0.455], ["O", 0.4274, 0.7988, 0.6607], ["O", 0.6347, 0.3449, 0.431], ["O", 0.9766, 0.1448, 0.6627], ["O", 0.86, 0.9401, 0.4399], ["O", 0.7136, 0.5062, 0.5646], ["O", 0.8863, 0.5841, 0.6901], ["Sc", 0.5632, 0.698, 0.2985], ["Sc", 0.4073, 0.3678, 0.6949], ["O", 0.9847, 0.8645, 0.6584], ["O", 0.858, 0.0398, 0.3264], ["Sc", 0.3409, 0.8671, 0.7926], ["Sc", 0.3338, 0.1767, 0.4332], ["O", 0.3139, 0.0362, 0.4954], ["Y", 0.2716, 0.9675, 0.3209], ["O", 0.7271, 0.1733, 0.3588], ["Y", 0.6404, 0.0219, 0.2738], ["O", 0.4316, 0.3126, 0.507], ["O", 0.6712, 0.6377, 0.4616], ["Sc", 0.1438, 0.3224, 0.6342], ["Sc", 0.1239, 0.365, 0.4134], ["Y", 0.6354, 0.82, 0.8487], ["O", 0.1382, 0.3169, 0.3319], ["O", 0.5848, 0.8246, 0.2308], ["O", 0.1352, 0.6682, 0.6102], ["O", 0.4909, 0.0066, 0.7375], ["O", 0.9228, 0.2116, 0.4367], ["O", 0.9757, 0.9081, 0.7643], ["O", 0.711, 0.8132, 0.651], ["O", 0.7821, 0.3568, 0.8366], ["O", 0.536, 0.9473, 0.8391], ["O", 0.2759, 0.44, 0.7059], ["O", 0.1973, 0.7995, 0.7269], ["Y", 0.7221, 0.4038, 0.6475], ["Y", 0.1616, 0.8372, 0.4477], ["O", 0.6749, 0.1808, 0.4968], ["O", 0.9346, 0.7042, 0.4119], ["O", 0.4298, 0.5594, 0.3571], ["O", 0.5039, 0.2164, 0.8318], ["Y", 0.3676, 0.7428, 0.5697], ["O", 0.3242, 0.7972, 0.483], ["Sc", 0.4671, 0.0169, 0.6513], ["O", 0.1574, 0.2265, 0.8177], ["Y", 0.6204, 0.4521, 0.8406], ["O", 0.3151, 0.3179, 0.6134], ["O", 0.8734, 0.4629, 0.4908], ["O", 0.2368, 0.5175, 0.5974], ["Y", 0.3843, 0.7193, 0.4056], ["O", 0.8109, 0.0186, 0.5458], ["O", 0.4569, 0.5027, 0.2513], ["O", 0.2175, 0.9583, 0.8151], ["Sc", 0.9031, 0.9651, 0.6117], ["O", 0.7964, 0.6052, 0.7913], ["O", 0.5847, 0.8891, 0.4532], ["O", 0.1636, 0.0069, 0.3925], ["O", 0.2632, 0.9616, 0.63], ["Sc", 0.8161, 0.3265, 0.4279], ["O", 0.4297, 0.3024, 0.3608], ["Y", 0.0281, 0.4793, 0.5539], ["O", 0.2439, 0.5269, 0.4618], ["O", 0.5639, 0.8618, 0.3413], ["O", 0.8601, 0.326, 0.6091], ["Y", 0.2876, 0.4596, 0.7986], ["O", 0.0357, 0.6263, 0.8281], ["O", 0.7259, 0.3009, 0.7288], ["O", 0.7316, 0.7128, 0.3296], ["Sc", 0.934, 0.2495, 0.3205], ["Sc", 0.6225, 0.3339, 0.5158], ["Y", 0.3167, 0.428, 0.524], ["O", 0.4447, 0.3981, 0.78], ["H", 0.1915, 0.1193, 0.2406], ["H", 0.5651, 0.7902, 0.1929], ["H", 0.8497, 0.2791, 0.2126], ["H", 0.4829, 0.4848, 0.215], ["H", 0.8465, 0.3834, 0.8676], ["H", 0.1272, 0.6339, 0.8228], ["H", 0.4483, 0.5606, 0.9041], ["H", 0.7549, 0.67, 0.9288]]}, "structure_after_r2scan": {"lattice_angstrom": [[11.0, 0.0, 0.0], [-5.5, 9.526, 0.0], [0.0, 0.0, 23.804]], "sites_fractional": [["Mo", 0.1076, 0.65, 0.058], ["S", 0.7735, 0.3177, 0.9905], ["S", 0.7724, 0.3169, 0.1217], ["Mo", 0.2727, 0.9833, 0.0567], ["S", 0.9436, 0.6499, 0.9922], ["S", 0.9397, 0.6499, 0.123], ["Mo", 0.1053, 0.149, 0.0561], ["S", 0.7718, 0.8169, 0.9919], ["S", 0.7734, 0.8167, 0.1224], ["Mo", 0.2713, 0.4814, 0.0568], ["S", 0.9386, 0.1496, 0.9906], ["S", 0.9399, 0.1495, 0.1222], ["Mo", 0.44, 0.8183, 0.057], ["S", 0.1061, 0.4835, 0.9913], ["S", 0.1053, 0.4812, 0.123], ["Mo", 0.4381, 0.3154, 0.0568], ["S", 0.1057, 0.9819, 0.9905], ["S", 0.1058, 0.9832, 0.1222], ["Mo", 0.606, 0.6495, 0.0571], ["S", 0.2722, 0.3162, 0.9907], ["S", 0.2711, 0.3146, 0.1224], ["Mo", 0.7727, 0.984, 0.0569], ["S", 0.4386, 0.6504, 0.992], ["S", 0.4378, 0.6487, 0.1215], ["Mo", 0.6057, 0.1511, 0.0559], ["S", 0.2727, 0.8163, 0.9914], ["S", 0.2742, 0.8183, 0.1232], ["Mo", 0.774, 0.4839, 0.0566], ["S", 0.438, 0.1496, 0.9905], ["S", 0.4393, 0.1499, 0.1224], ["Mo", 0.9398, 0.8159, 0.0567], ["S", 0.6051, 0.4813, 0.9916], ["S", 0.6062, 0.4825, 0.1222], ["Mo", 0.9392, 0.316, 0.0567], ["S", 0.6062, 0.9838, 0.9907], ["S", 0.6071, 0.9873, 0.122], ["O", 0.049, 0.7348, 0.5308], ["Sc", 0.648, 0.1513, 0.796], ["Sc", 0.6525, 0.6416, 0.5974], ["O", 0.8771, 0.9335, 0.8594], ["O", 0.8017, 0.6399, 0.8932], ["O", 0.3231, 0.6675, 0.789], ["O", 0.6946, 0.0726, 0.656], ["O", 0.5489, 0.214, 0.6049], ["O", 0.0889, 0.3029, 0.5462], ["O", 0.0363, 0.4291, 0.7191], ["Sc", 0.8547, 0.64, 0.4982], ["O", 0.8163, 0.1059, 0.7685], ["Sc", 0.7113, 0.8206, 0.496], ["O", 0.7578, 0.4437, 0.3343], ["O", 0.0608, 0.8228, 0.3002], ["Sc", 0.3357, 0.175, 0.8048], ["Sc", 0.0103, 0.1239, 0.4951], ["O", 0.2287, 0.7594, 0.3709], ["O", 0.6637, 0.7841, 0.7612], ["Sc", 0.9733, 0.0731, 0.7993], ["Sc", 0.6294, 0.8922, 0.701], ["Sc", 0.1732, 0.9528, 0.7146], ["O", 0.5028, 0.0896, 0.2841], ["O", 0.0875, 0.0496, 0.5554], ["Y", 0.9498, 0.8959, 0.3571], ["Y", 0.6381, 0.5265, 0.3848], ["O", 0.4489, 0.069, 0.3996], ["Sc", 0.5885, 0.2361, 0.3477], ["O", 0.3229, 0.1588, 0.7208], ["Y", 0.9913, 0.7946, 0.8376], ["Sc", 0.0649, 0.7664, 0.6143], ["Sc", 0.8733, 0.2303, 0.6959], ["O", 0.5226, 0.6632, 0.5456], ["Y", 0.3085, 0.1238, 0.5742], ["O", 0.8465, 0.2288, 0.2442], ["O", 0.8269, 0.7789, 0.5549], ["Y", 0.9854, 0.618, 0.3408], ["Y", 0.241, 0.6239, 0.6938], ["O", 0.5205, 0.9737, 0.566], ["Sc", 0.4939, 0.0047, 0.4797], ["O", 0.2604, 0.1516, 0.2752], ["O", 0.9994, 0.4313, 0.3711], ["Y", 0.8159, 0.7341, 0.7128], ["Sc", 0.3355, 0.3548, 0.3081], ["O", 0.618, 0.5237, 0.6703], ["Sc", 0.9222, 0.5045, 0.7568], ["O", 0.5118, 0.5847, 0.8657], ["Sc", 0.7304, 0.127, 0.5723], ["Sc", 0.7535, 0.016, 0.3989], ["O", 0.2023, 0.2515, 0.4521], ["O", 0.4456, 0.8051, 0.6608], ["O", 0.6468, 0.3502, 0.4319], ["O", 0.9879, 0.1497, 0.6611], ["O", 0.8713, 0.9446, 0.4393], ["O", 0.7177, 0.5061, 0.5633], ["O", 0.9126, 0.6056, 0.6759], ["Sc", 0.5749, 0.6997, 0.2987], ["Sc", 0.4241, 0.3685, 0.6949], ["O", 0.0054, 0.8841, 0.6595], ["O", 0.8672, 0.0427, 0.3251], ["Sc", 0.3558, 0.8693, 0.7922], ["Sc", 0.341, 0.1775, 0.4335], ["O", 0.3257, 0.0365, 0.4952], ["Y", 0.2825, 0.9674, 0.3237], ["O", 0.7376, 0.1761, 0.3587], ["Y", 0.6502, 0.0217, 0.2757], ["O", 0.4356, 0.3076, 0.5071], ["O", 0.6845, 0.6417, 0.4614], ["Sc", 0.1618, 0.3228, 0.6336], ["Sc", 0.1366, 0.3714, 0.4116], ["Y", 0.648, 0.8292, 0.844], ["O", 0.1484, 0.3203, 0.3298], ["O", 0.5938, 0.8259, 0.2288], ["O", 0.1616, 0.6607, 0.6122], ["O", 0.5021, 0.0134, 0.7376], ["O", 0.9339, 0.2162, 0.4347], ["O", 0.9965, 0.9182, 0.7644], ["O", 0.7262, 0.8204, 0.6491], ["O", 0.8088, 0.3708, 0.8318], ["O", 0.5517, 0.9564, 0.8383], ["O", 0.2907, 0.4383, 0.7084], ["O", 0.2007, 0.7903, 0.7281], ["Y", 0.7325, 0.4066, 0.6448], ["Y", 0.1681, 0.8354, 0.4536], ["O", 0.6856, 0.1839, 0.496], ["O", 0.9459, 0.7068, 0.4147], ["O", 0.4412, 0.5607, 0.3565], ["O", 0.5274, 0.2251, 0.8328], ["Y", 0.3809, 0.7455, 0.5697], ["O", 0.3349, 0.7981, 0.4835], ["Sc", 0.4787, 0.0215, 0.6506], ["O", 0.1746, 0.2282, 0.8189], ["Y", 0.6489, 0.4597, 0.8352], ["O", 0.33, 0.3125, 0.6153], ["O", 0.8905, 0.467, 0.4915], ["O", 0.262, 0.5165, 0.5982], ["Y", 0.3953, 0.7225, 0.4061], ["O", 0.8218, 0.0226, 0.544], ["O", 0.4668, 0.5052, 0.2499], ["O", 0.2357, 0.9607, 0.8168], ["Sc", 0.9199, 0.9708, 0.6085], ["O", 0.8242, 0.6164, 0.7852], ["O", 0.5955, 0.8923, 0.4526], ["O", 0.1724, 0.0044, 0.3951], ["O", 0.2694, 0.9527, 0.6326], ["Sc", 0.8267, 0.3319, 0.4287], ["O", 0.4419, 0.3055, 0.3611], ["Y", 0.0442, 0.4786, 0.5538], ["O", 0.2581, 0.5305, 0.461], ["O", 0.5742, 0.8618, 0.3414], ["O", 0.8703, 0.3283, 0.6082], ["Y", 0.3096, 0.4619, 0.8004], ["O", 0.055, 0.6258, 0.8284], ["O", 0.7472, 0.3167, 0.7272], ["O", 0.7435, 0.7148, 0.3295], ["Sc", 0.9429, 0.2533, 0.3205], ["Sc", 0.6254, 0.3313, 0.5162], ["Y", 0.3293, 0.4294, 0.5232], ["O", 0.4632, 0.4008, 0.7811], ["H", 0.1786, 0.1109, 0.2514], ["H", 0.5407, 0.7723, 0.1968], ["H", 0.825, 0.2973, 0.2293], ["H", 0.5037, 0.485, 0.2169], ["H", 0.8803, 0.4104, 0.8604], ["H", 0.1467, 0.6347, 0.8221], ["H", 0.4871, 0.575, 0.905], ["H", 0.7698, 0.6853, 0.919]]}, "definitions": "The barrier for holes is the channel's valence edge less the insulator's, and that for electrons is the insulator's conduction edge less the channel's. By our own rule, the glass's valence edge passes over one filled level for every 20 anions, which in oxides usually puts it 0.2 to 0.7 eV under the highest, and with nitrogen can put it further. Its conduction edge passes over up to as many empty levels that are spread over fewer than ten atoms.", "run_times": ["r²SCAN and HSE06 on the channel in our DFT code, 2 runs (3 to 12 atoms): 8 to 30 s each on 16 vCPUs (AMD EPYC, Intel Xeon).", "melt, quench and vibrations of the glass with PET-MAD, 6 runs (100 atoms): 2,386 to 2,491 s each on 4 vCPUs (AMD EPYC).", "r²SCAN relaxation of the glass in our DFT code, 6 runs (100 atoms): 140 to 402 s each on 16 vCPUs (AMD EPYC, Intel Xeon).", "levels of the glass in our DFT code, once with HSE06 and twice with dielectric-dependent PBE0, 6 runs (100 atoms): 221 to 456 s each on 16 vCPUs (AMD EPYC, Intel Xeon).", "melt and quench of the film with PET-MAD, 16 runs (127 atoms): 1,159 to 7,554 s each on 4 vCPUs (AMD EPYC, Intel Xeon).", "relaxation of the sheet on the film with PET-MAD and D3, 16 runs (163 atoms): 347 to 991 s each on 4 vCPUs (AMD EPYC, Intel Xeon).", "r²SCAN+rVV10 relaxation of the stack in our DFT code, 16 runs (163 atoms): 68 to 150 s each on 16 vCPUs (AMD EPYC, Intel Xeon)."]}